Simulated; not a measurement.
{"formula": "LaNi2Ge2", "space_group": "P4/nmm", "property": "optical response and colour of a metal", "method": {"name": "r²SCAN", "program": "dft", "known_error": "In our tests on 21 metals, its reflectance near 633 nm missed the measured one by 4 percentage points in the median, but by 19 to 28 in copper, TiN and AuAl₂, and in an earlier test by 38 in VN."}, "notes": ["The spectrum is that of independent particles, without local fields or spin–orbit coupling. The free electrons' damping isn't calculated, but taken as 0.1 eV. The transitions between bands are smeared by 0.1 eV, and their lifetimes, which would smooth peaks and dips, are left out.", "A reflectance is a flat surface's at normal incidence, and the colour is that of its mirror reflection in daylight. They and ε are means over polarisations. The film is free-standing and has that mean ε, and the sunlight is AM1.5G. The sphere is far smaller than the wavelength, and a value for a range is a mean over photon energy.", "r²SCAN misplaces the f levels of La, so the transitions from or to them are unreliable.", "The lowest plasmon is taken as the first energy at which ε₁ rises through zero with an ε₂ under 2, or under 5 if that zero is sharp. The strongest peak of energy loss can lie far higher. Over 8 eV ε₁ often grazes zero, so the plasmon can be many eV wide, and another zero could have counted. Its energy hasn't been tested against measurement."], "structure": {"origin_choice": 2, "cell": {"a": 4.197, "c": 9.69}, "sites": [["La", "2c", 0.25, 0.25, 0.2492], ["Ni", "2a", 0.75, 0.25, 0], ["Ni", "2c", 0.25, 0.25, 0.6227], ["Ge", "2b", 0.75, 0.25, 0.5], ["Ge", "2c", 0.25, 0.25, 0.8762]], "relaxed_in": "r²SCAN", "starting_structure": "a calculated one from the Open Quantum Materials Database"}, "values": {"unscreened_plasma_energy_of_free_electrons_eV": 4.35, "least_unscreened_plasma_energy_over_polarisations_eV": 3.25, "polarisation_of_plasmon_and_onset": "across c", "lowest_plasmon_eV": 15.28, "interband_onset_eV": null, "reflectance_percent": {"450 nm": 38, "550 nm": 46, "633 nm": 45, "650 nm": 46}, "permittivity_at_633_nm": {"ε1": 0.62, "ε2": 13}, "interband_ε2": {"0.5 eV": 71, "0.75 eV": 36, "1 eV": 26, "1.25 eV": 19, "1.5 eV": 14, "2 eV": 14, "3 eV": 11, "5 eV": 8.5}, "colour_CIELAB": {"L*": 73, "a*": -2, "b*": 8, "C*": 8}, "sunlight_absorbed_by_an_opaque_piece_percent": 44, "daylight_through_a_10_nm_film_percent": 35, "width_of_hyperbolic_range_eV": 0.0, "absorption_of_a_small_sphere_in_water_um2_per_um3": {"400 to 700 nm": 20, "700 to 1350 nm": 7.8}, "mean_interband_ε2_from_800_to_2500_nm": 30}, "ground_state": {"method": "r²SCAN", "program": "dft", "energy_above_hull_meV_per_atom": 0, "magnetic_order": "none"}, "notes_on_the_results": {"notes": ["The free electrons' plasma energy is 4.35 eV (4.8 across c and 3.2 along c). The plasmon is given for light polarised across c, where the crystal conducts best. That polarisation's ε₁ first rises through zero at 1.88 eV, but with an ε₂ of 15 that is too damped to count as a plasmon. The lowest zero that is sharp, or has little loss, is the plasmon at 15.28 eV.", "Up to 8 eV, the mean ε₂ of the transitions between bands has local peaks of 13 at 4.3 eV and 8.2 at 6.8 eV. For light polarised across c, the ε₂ of the transitions between bands is already over 1 at 0.3 eV, the lowest energy that is looked at, so no onset is given. A clear window, in which it stays under 1 just above the plasmon, is looked for only where the plasmon lies under 5 eV.", "At 633 nm, by axis, ε is 0.60 + 16i across c and 0.67 + 8.6i along c. Depending on the polarisation, it reflects 49% across c and 38% along c, a contrast of 11 points.", "The absorption of a small sphere of it in water has no strong, clear peak between 0.5 and 5 eV, but rises to 56 μm² per μm³ by 5 eV. The sphere's plasmon needs ε₁ near −3.5 and a small ε₂.", "From 2.02 eV to 2.60 eV, ε₁ is negative for one polarisation and positive for another, and that is the widest of several such stretches. But to count as hyperbolic it has to be larger in size than ε₂ in both, and no such range is 0.05 eV wide. Within that stretch it comes nearest at 2.28 eV, where ε is −2.8 + 13i across c and 3.4 + 9.1i along c."]}, "run_times": {"this_property": ["r²SCAN single point with independent-particle optics (10 atoms, 384 k-points, 192-point k-mesh for the optics, 173 bands, k·p interpolation between the k-points): 1.9 min on 4 vCPUs (AMD EPYC)."]}}